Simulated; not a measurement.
{"formula": "Na2PbHfTe4", "space_group": "P2/m", "property": "spin–orbit splittings at the band edges", "method": {"name": "r²SCAN with spin–orbit coupling", "program": "dft", "known_error": "In our tests on 11 semiconductors with no atom heavier than tellurium, r²SCAN's split-off energies were typically 5% under the measured ones (in Carrier and Wei, arXiv:cond-mat/0403409), while its gaps are usually too narrow, and its spin splittings have had only one test against measurement (Sakano et al., arXiv:1205.3005)."}, "notes": ["The bands, and so the gap, were made self-consistent with spin–orbit coupling, with no atom moved.", "The crystal has an inversion, which with time reversal keeps every level twofold, so no band's spins are split.", "Coordinates of k are in the reciprocal axes of the conventional cell.", "The remaining notes are on the crystal's structure and ground state.", "Without spin–orbit coupling, the gap in r²SCAN+rVV10 of a compound of Pb, Bi or Po can be far wider than the real one, as it is in PbTe and Bi₂Te₃.", "With spin–orbit coupling a gap in r²SCAN+rVV10 is usually too narrow, so it needn't be nearer the real one than the gap without."], "structure": {"cell": {"a": 7.747, "b": 4.304, "c": 7.738, "beta": 107.82}, "sites": [["Na", "1a", 0, 0, 0], ["Na", "1e", 0.5, 0.5, 0], ["Pb", "1f", 0, 0.5, 0.5], ["Hf", "1g", 0.5, 0, 0.5], ["Te", "2m", 0.273, 0, 0.7346], ["Te", "2n", 0.2801, 0.5, 0.2771]], "relaxed_in": "r²SCAN+rVV10", "starting_structure": "a calculated one from the Alexandria database"}, "values": {"r²SCAN_gap_without_the_coupling_eV": 0.45, "r²SCAN_gap_with_the_coupling_eV": 0.33, "valence_top_at": "zone-boundary point k = (0.5, 0, 0)", "conduction_bottom_at": "zone-boundary point k = (0.5, 0, −0.5)", "valence_spin_splitting_meV": 0, "valence_spin_splitting_coefficient_α_eV_Å": 0, "conduction_spin_splitting_meV": 0, "conduction_spin_splitting_coefficient_α_eV_Å": 0}, "ground_state": {"method": "r²SCAN+rVV10", "program": "dft", "energy_above_hull_meV_per_atom": 31, "magnetic_order": "none"}, "notes_on_the_results": {"notes": ["Without the coupling, the valence edge at the zone-boundary point k = (0.5, 0, 0) has three levels within 675 meV. With it, the second pair of levels there lies 345 meV lower than the first, and the third 1.06 eV lower. The closest fit to one threefold level has a split-off energy of 747 meV. That doesn't count as a value, since levels so far apart may be unrelated, and fit by chance.", "Without the coupling, the conduction edge isn't a threefold level that lies clear of the other bands, so it gets no split-off energy."]}, "run_times": {"this_property": ["r²SCAN single point, 2 runs (8 atoms): 4 s (36 k-points) and 25 s (150 k-points) on 4 vCPUs.", "r²SCAN single point with band energies (8 atoms, 96 k-points, bands at 163 k-points): 8 s on 16 vCPUs (AMD EPYC).", "r²SCAN single point with band energies (8 atoms, 96 k-points, bands at 26 k-points): 22 s on 4 vCPUs (Intel Xeon).", "r²SCAN+SOC single point with band energies (8 atoms, 60 k-points, with a search for the band edges over many further k-points): 6 s on 16 vCPUs (AMD EPYC).", "Together these used 7.1 vCPU-minutes."]}}